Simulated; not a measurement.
{"material": "amorphous SiO₂/largely crystalline HfO₂ with an oxide layer of 75% Tc and 25% Na", "family": "dipole layers between amorphous silica and largely crystalline hafnia", "design": {"dopant": "Na", "codopant": "Tc", "share": 75}, "added_cations_1e14_per_cm2": {"Na": 1.81, "Tc": 5.44}, "method": "Learned potentials made this structure. NEP89 quenched the two films, and PET-MAD relaxed them, and then, with every mass set to 25 u, melted the middle of the stack at 5000 K, held it at 3200 K for 4.5 ps, cooled it to 1400 K in 9 ps and then to 100 K, and relaxed it. r²SCAN at 500 eV (PAW, Γ point, dipole correction) then relaxed it for up to 12 steps, towards 0.12 eV/Å. Atoms tagged 0 stayed where the potentials put them, and those tagged 2 moved as one body. The undoped stacks' and crystalline oxides' values were calculated beforehand in the DFT code, with the same PAW files. A threshold shift is the vacuum step of a blank, which is the same stack with a layer of HfO₂, less this stack's. In trials with Tc alone, no chain of bonds joined the silica to the hafnia in 8 of 11 cells. The shift of such a cell is that of two separate faces with the oxide between them, and not of a bonded gate stack.", "check_against_measurements": "This method missed its check: for six elements, differences between mean shifts were 0.32 V off, where 0.25 was allowed and predicting no change gives 0.44. That supports a large change's direction, and not its size. The other quantities are unchecked. No measured shift was compared for Na. No measured shift was compared for Tc.", "limits": "There is no silicon channel, gate metal or fixed charge, and the layer was put at the interface by hand. The potentials have no explicit long-range electrostatics. PET-MAD's energies favour large dipoles more than r²SCAN's do, so it probably exaggerates differences between layers. The slab's free faces can set its gap. The melt's height is fixed by an assumed volume for each oxide, which the added thickness mostly repeats.", "note": "This is one small glass. Its step scatters from glass to glass by 0.6 to 1.2 V, depending on the layer, so only the mean of many is a prediction. A state's shares are as the DFT code divides it among the atoms, and another division would give other shares.", "zero_of_the_shifts": "The blank only adds HfO₂ to HfO₂, which should shift nothing, yet its vacuum step lies 0.26 ± 0.05 V from that of the stack with no layer, for an unknown cause. So the zero of these shifts is unsure by about that much, and those from the blank were mostly more negative than the measured ones.", "left_out_of_the_mean_because": "the gap was under 0.2 eV", "r2SCAN": {"vacuum_step_hafnia_less_silica_eV": -1.395, "slab_gap_eV": 0.116, "highest_filled_state_shares": {"Si": 0.05, "O": 0.94, "Hf": 0.0, "Tc": 0.01, "Na": 0.01}, "lowest_empty_state_shares": {"Si": 0.01, "O": 0.51, "Hf": 0.0, "Tc": 0.48, "Na": 0.0}, "threshold_shift_V": -1.007, "largest_force_left_eV_per_angstrom": 0.112, "dopants": {"Na": {"effective_coordination_number": 3.18, "oxygen_bond_angstrom": 2.263, "share_of_its_oxygens_on_Si": 0.25, "share_of_its_oxygens_on_Hf": 0.25}, "Tc": {"effective_coordination_number": 3.99, "oxygen_bond_angstrom": 1.728, "share_of_its_oxygens_on_Si": 0.08, "share_of_its_oxygens_on_Hf": 0.4}}, "Si_O_Si_bridges": 46, "oxygens_on_one_Si": 4, "O_O_bonds": 0}, "structure_from_the_learned_potentials": {"cell_angstrom": [10.5, 10.5, 31.0], "elements": "Si O O O O O Si Si Si O O Si O O O O Si O Si O O Si Si O O O Si O O Si O O Si Si O Si O Si O O Si Si Si O O O O O Si O O O O O O O O O Si O O O Si O Si O Si O O O Si O Hf Hf Hf O O O O O O O O O O O O Hf Hf Hf O O Hf Hf Hf O Hf Hf O Hf Hf O O O O O Hf O O O Hf Hf O Hf O O O Hf O Hf O O O O O O O O Hf O O O O O O Hf Hf Hf O Hf O O O O Tc O O O O O O O O Na Tc Tc O O O O O O O O Tc O O Tc Na Tc O O O O", "tags": "111000101110100101011000000101000111100011001001010100101011011010010101222211222112211111121122212121211122111121112212211112222212212122211122111111111111111111111111111111", "positions_angstrom": [[9.965, 7.172, 11.48], [8.967, 5.167, 9.705], [4.232, 10.1, 9.527], [1.648, 9.165, 5.489], [3.771, 7.743, 5.111], [7.476, 1.032, 5.752], [3.692, 3.144, 12.049], [8.667, 5.42, 8.165], [7.507, 6.02, 12.481], [3.533, 1.608, 12.436], [4.923, 3.281, 11.006], [5.131, 8.196, 5.898], [1.279, 0.348, 12.244], [7.151, 5.95, 8.045], [3.136, 3.356, 7.054], [8.948, 7.676, 10.302], [9.757, 3.975, 6.143], [9.0, 6.651, 12.732], [4.71, 3.02, 7.026], [7.279, 9.038, 15.002], [1.624, 4.311, 9.266], [0.182, 9.459, 6.105], [2.316, 7.725, 5.807], [6.136, 0.165, 7.774], [9.752, 8.157, 5.768], [8.655, 4.036, 7.331], [6.038, 0.501, 6.215], [1.811, 9.392, 10.047], [9.465, 2.635, 5.338], [1.014, 4.433, 10.788], [4.958, 1.707, 6.088], [1.26, 6.576, 5.388], [10.224, 6.617, 5.953], [3.345, 9.11, 10.424], [7.467, 3.093, 9.976], [5.928, 2.546, 9.95], [6.733, 6.949, 11.419], [5.891, 5.716, 7.056], [1.317, 1.88, 8.356], [0.708, 3.971, 6.86], [5.824, 10.236, 9.284], [8.612, 3.962, 10.713], [0.189, 0.71, 8.515], [9.818, 6.382, 7.524], [7.739, 9.402, 11.975], [0.458, 9.828, 7.681], [9.933, 0.17, 5.389], [6.18, 0.988, 10.256], [9.016, 1.282, 6.106], [2.284, 3.889, 11.69], [6.062, 6.858, 5.882], [10.281, 0.32, 10.052], [9.345, 1.273, 7.726], [4.539, 5.926, 7.948], [3.66, 7.611, 9.822], [2.402, 7.455, 7.418], [0.206, 8.561, 11.89], [9.585, 5.311, 5.215], [2.794, 0.213, 12.884], [7.837, 4.49, 12.04], [4.741, 8.423, 7.469], [3.505, 9.461, 12.015], [0.673, 9.901, 11.078], [5.104, 2.772, 8.571], [7.516, 8.338, 10.869], [5.697, 9.625, 5.392], [1.774, 3.389, 7.925], [0.577, 5.981, 11.164], [5.662, 4.224, 6.457], [6.416, 5.816, 13.73], [3.788, 7.325, 8.224], [6.631, 8.886, 9.614], [4.405, 4.496, 25.449], [7.905, 9.748, 25.467], [6.154, 1.831, 24.352], [7.905, 0.716, 24.075], [4.429, 2.803, 20.196], [6.324, 4.58, 21.808], [6.156, 8.454, 25.836], [4.406, 3.242, 23.864], [7.908, 8.497, 23.882], [9.718, 1.29, 17.975], [2.96, 1.925, 22.183], [6.152, 5.643, 25.882], [6.151, 0.397, 25.888], [0.517, 6.404, 19.869], [10.282, 4.279, 21.675], [4.514, 0.906, 21.124], [4.421, 3.899, 21.898], [3.464, 4.198, 18.984], [5.933, 7.16, 22.22], [4.405, 0.715, 24.067], [8.274, 3.942, 21.773], [1.177, 2.716, 21.385], [4.404, 9.75, 25.464], [0.904, 0.716, 24.068], [0.904, 4.497, 25.454], [2.212, 10.216, 19.293], [4.407, 8.495, 23.881], [6.257, 6.3, 20.463], [7.903, 4.495, 25.453], [3.042, 9.842, 21.157], [2.654, 0.4, 25.885], [7.428, 7.919, 19.638], [9.243, 1.916, 22.079], [4.921, 7.913, 19.866], [2.656, 7.085, 24.361], [9.651, 3.204, 25.828], [5.728, 9.84, 21.648], [0.572, 8.736, 19.412], [6.116, 9.472, 19.102], [4.274, 8.317, 21.749], [9.658, 8.456, 25.838], [1.104, 5.866, 21.776], [3.467, 6.45, 13.012], [6.079, 4.84, 18.65], [7.905, 5.971, 24.069], [9.654, 1.834, 24.356], [2.444, 4.414, 22.159], [9.656, 7.087, 24.362], [2.656, 5.644, 25.882], [0.292, 7.039, 17.04], [2.806, 0.016, 14.455], [6.08, 1.881, 22.233], [6.994, 0.586, 19.891], [2.656, 3.204, 25.82], [0.9, 3.243, 23.87], [9.656, 0.399, 25.889], [2.655, 1.833, 24.351], [7.904, 3.244, 23.867], [8.243, 5.777, 20.683], [9.654, 5.644, 25.882], [0.906, 5.968, 24.068], [10.265, 9.664, 16.292], [0.905, 8.494, 23.88], [7.758, 0.442, 21.685], [0.905, 9.75, 25.463], [6.155, 7.086, 24.361], [6.153, 3.202, 25.821], [9.289, 7.74, 20.511], [4.288, 5.383, 20.437], [8.402, 1.083, 15.577], [4.406, 5.969, 24.064], [2.655, 8.456, 25.834], [1.302, 7.224, 18.348], [9.96, 7.013, 22.244], [3.538, 3.01, 17.328], [1.784, 3.755, 19.782], [2.642, 7.151, 22.214], [4.065, 5.442, 15.559], [4.727, 1.391, 15.566], [10.161, 3.477, 11.036], [6.725, 2.379, 17.503], [8.037, 0.193, 13.539], [7.367, 3.666, 18.359], [4.568, 5.653, 13.975], [2.355, 0.556, 17.231], [8.956, 9.474, 21.335], [5.357, 9.166, 17.139], [4.842, 7.76, 14.721], [4.332, 3.957, 13.354], [7.819, 9.735, 17.707], [2.208, 2.55, 15.041], [6.73, 6.814, 16.529], [3.177, 1.71, 16.131], [4.316, 0.166, 19.219], [7.996, 3.105, 19.915], [9.041, 0.197, 16.885], [1.868, 9.045, 15.675], [6.074, 8.205, 15.85], [1.251, 1.172, 20.105], [2.486, 8.482, 17.928], [8.582, 4.374, 17.453], [2.514, 5.924, 18.261]]}, "structure_after_r2SCAN": {"cell_angstrom": [10.5, 10.5, 31.0], "elements": "Si O O O O O Si Si Si O O Si O O O O Si O Si O O Si Si O O O Si O O Si O O Si Si O Si O Si O O Si Si Si O O O O O Si O O O O O O O O O Si O O O Si O Si O Si O O O Si O Hf Hf Hf O O O O O O O O O O O O Hf Hf Hf O O Hf Hf Hf O Hf Hf O Hf Hf O O O O O Hf O O O Hf Hf O Hf O O O Hf O Hf O O O O O O O O Hf O O O O O O Hf Hf Hf O Hf O O O O Tc O O O O O O O O Na Tc Tc O O O O O O O O Tc O O Tc Na Tc O O O O", "tags": "111000101110100101011000000101000111100011001001010100101011011010010101222211222112211111121122212121211122111121112212211112222212212122211122111111111111111111111111111111", "positions_angstrom": [[10.1, 7.208, 11.477], [9.012, 5.204, 9.701], [4.317, 10.109, 9.543], [1.648, 9.165, 5.489], [3.771, 7.743, 5.111], [7.476, 1.032, 5.752], [3.811, 3.203, 12.0], [8.667, 5.42, 8.165], [7.68, 6.012, 12.474], [3.667, 1.653, 12.331], [5.061, 3.36, 10.986], [5.131, 8.196, 5.898], [1.392, 0.397, 12.24], [7.151, 5.95, 8.045], [3.136, 3.356, 7.054], [9.061, 7.716, 10.325], [9.757, 3.975, 6.143], [9.165, 6.644, 12.731], [4.71, 3.02, 7.026], [7.249, 9.427, 14.657], [1.702, 4.327, 9.251], [0.182, 9.459, 6.105], [2.316, 7.725, 5.807], [6.136, 0.165, 7.774], [9.752, 8.157, 5.768], [8.655, 4.036, 7.331], [6.038, 0.501, 6.215], [1.888, 9.482, 10.034], [9.465, 2.635, 5.338], [1.115, 4.464, 10.77], [4.958, 1.707, 6.088], [1.26, 6.576, 5.388], [10.224, 6.617, 5.953], [3.405, 9.129, 10.413], [7.552, 3.109, 9.939], [6.005, 2.58, 9.908], [6.882, 6.994, 11.48], [5.891, 5.716, 7.056], [1.317, 1.88, 8.356], [0.708, 3.971, 6.86], [5.901, 10.25, 9.295], [8.713, 3.966, 10.676], [0.189, 0.71, 8.515], [9.818, 6.382, 7.524], [7.887, 9.481, 11.975], [0.458, 9.828, 7.681], [9.933, 0.17, 5.389], [6.25, 1.025, 10.255], [9.016, 1.282, 6.106], [2.401, 3.946, 11.673], [6.062, 6.858, 5.882], [10.32, 0.34, 10.069], [9.345, 1.273, 7.726], [4.539, 5.926, 7.948], [3.674, 7.623, 9.822], [2.402, 7.455, 7.418], [0.351, 8.585, 11.89], [9.585, 5.311, 5.215], [2.925, 0.272, 12.826], [7.972, 4.48, 12.023], [4.741, 8.423, 7.469], [3.594, 9.48, 12.001], [0.752, 9.954, 11.087], [5.104, 2.772, 8.571], [7.64, 8.39, 10.897], [5.697, 9.625, 5.392], [1.774, 3.389, 7.925], [0.694, 6.011, 11.135], [5.662, 4.224, 6.457], [6.617, 5.735, 13.738], [3.788, 7.325, 8.224], [6.731, 8.92, 9.648], [4.972, 4.643, 25.162], [8.473, 9.896, 25.18], [6.722, 1.979, 24.065], [8.472, 0.864, 23.788], [4.945, 2.964, 19.971], [6.843, 4.754, 21.524], [6.724, 8.601, 25.549], [4.974, 3.39, 23.577], [8.476, 8.645, 23.595], [9.87, 1.679, 17.554], [3.456, 2.095, 21.926], [6.72, 5.79, 25.595], [6.719, 0.544, 25.601], [1.019, 6.518, 19.564], [10.809, 4.494, 21.442], [5.006, 1.09, 20.901], [4.922, 4.12, 21.635], [3.927, 4.271, 18.734], [6.475, 7.318, 21.931], [4.972, 0.863, 23.78], [8.806, 4.189, 21.524], [1.627, 2.86, 21.199], [4.972, 9.897, 25.177], [1.472, 0.864, 23.781], [1.472, 4.644, 25.167], [2.675, 10.36, 19.135], [4.975, 8.642, 23.594], [6.775, 6.48, 20.157], [8.471, 4.643, 25.166], [3.564, 10.01, 20.961], [3.222, 0.547, 25.598], [7.947, 8.118, 19.34], [9.884, 2.109, 21.793], [5.412, 8.038, 19.6], [3.224, 7.233, 24.074], [10.219, 3.351, 25.54], [6.282, 9.998, 21.197], [1.094, 8.864, 19.209], [6.611, 9.677, 18.914], [4.82, 8.472, 21.474], [10.225, 8.603, 25.551], [1.642, 6.051, 21.524], [3.595, 6.456, 13.174], [6.739, 5.079, 18.364], [8.473, 6.118, 23.782], [10.222, 1.982, 24.069], [2.966, 4.592, 21.904], [10.224, 7.234, 24.075], [3.224, 5.792, 25.595], [0.806, 7.259, 16.801], [3.028, 0.11, 14.398], [6.665, 1.988, 21.946], [7.667, 0.755, 19.543], [3.224, 3.351, 25.533], [1.468, 3.391, 23.583], [10.224, 0.546, 25.602], [3.222, 1.98, 24.064], [8.472, 3.391, 23.58], [8.771, 5.988, 20.438], [10.222, 5.791, 25.595], [1.474, 6.116, 23.781], [10.566, 9.971, 16.073], [1.473, 8.642, 23.593], [8.357, 0.69, 21.341], [1.472, 9.898, 25.176], [6.723, 7.234, 24.074], [6.721, 3.349, 25.534], [9.802, 7.936, 20.248], [4.796, 5.523, 20.102], [8.715, 1.282, 15.066], [4.974, 6.116, 23.776], [3.222, 8.604, 25.547], [1.845, 7.339, 18.113], [10.513, 7.2, 21.959], [4.013, 3.014, 17.125], [2.27, 3.872, 19.554], [3.206, 7.302, 21.924], [4.374, 5.356, 15.616], [5.078, 1.391, 15.29], [10.267, 3.502, 10.99], [7.254, 2.655, 17.194], [7.424, 0.67, 13.184], [7.986, 3.87, 18.086], [4.783, 5.651, 14.021], [2.743, 0.638, 17.072], [9.477, 9.64, 21.095], [5.653, 9.151, 17.021], [5.144, 7.644, 14.707], [4.483, 4.002, 13.318], [8.037, 10.042, 17.247], [2.569, 2.641, 14.913], [7.466, 7.164, 16.2], [3.558, 1.742, 15.932], [4.803, 0.368, 19.004], [8.548, 3.306, 19.674], [9.285, 0.518, 16.475], [1.998, 9.046, 15.448], [6.422, 8.365, 15.666], [1.706, 1.305, 19.908], [2.996, 8.602, 17.736], [9.226, 4.561, 17.203], [2.963, 5.992, 17.932]]}, "run_times": ["melt and quench of 2 cells with the learned potential PET-MAD, 64 runs (174 atoms): 2,402 to 5,936 s each on 4 vCPUs (AMD EPYC, Intel Xeon).", "r²SCAN relaxation, 128 runs (174 atoms): 200 to 1,229 s each on 16 vCPUs (AMD EPYC, Intel Xeon).", "HSE06 single point, 3 runs (174 atoms): 1,116 to 1,695 s each on 16 vCPUs (Intel Xeon)."]}